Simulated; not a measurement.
{"formula": "Co2MnSe4", "space_group": "C2/m", "property": "relaxed structure and formation energy", "method": {"name": "r²SCAN", "program": "dft", "known_error": "On magnetic metals in our tests, it missed measured formation enthalpies by 0.08 eV per atom and volumes by 2% on average. Its competing phases and elements may have used any of our builds. Put on one zero, their energies agreed within 0.13 meV per atom in nine of ten, but about one magnetic run in fifty ended in another state."}, "notes": ["A learned potential took the relaxation's first steps, and DFT finished it. No distortion of lower symmetry was looked for, except any that an order of spins or orbitals brings, so the crystal may be unstable against one.", "The hull is built from a list of measured and predicted phases of these elements, in the same method. Most of those were relaxed by a learned potential and then loosely by DFT, which in a few left the potential's cell as it was.", "In our tests the cohesive energies of 22 transition metals missed by 0.4 eV per atom on average, and a compound carries its elements' errors in proportion.", "The states at the Fermi level are averaged over about 0.1 eV.", "A label such as Se1 counts that element's sites, in the structure's order.", "Our list of phases has no other structure of this formula, so none was compared.", "Without a U, r²SCAN can turn an insulating sulfide or selenide with moments into a metal, as r²SCAN did GaV₄S₈ in our tests, though most such metals had no gap in HSE06 either.", "r²SCAN can give a metal moments that are too large, or that the real one lacks, and can choose the wrong order."], "structure": {"cell": {"a": 12.826, "b": 3.611, "c": 6.245, "beta": 118.58}, "sites": [["Co", "4i", 0.2524, 0, 0.2423], ["Mn", "2a", 0, 0, 0], ["Se", "4i", 0.1407, 0, 0.8073], ["Se", "4i", 0.3599, 0, 0.6886]], "relaxed_in": "r²SCAN", "before_relaxation": {"source": "a calculated one from the Alexandria database", "space_group": "C2/m", "cell": {"a": 12.439, "b": 3.626, "c": 6.294, "beta": 119.85}, "sites": [["Co", "4i", 0.2532, 0, 0.2395], ["Mn", "2a", 0, 0, 0], ["Se", "4i", 0.1362, 0, 0.8024], ["Se", "4i", 0.3625, 0, 0.6911]]}}, "values": {"formation_energy_eV_per_atom": -0.465, "energy_above_hull_meV_per_atom": 46, "cohesive_energy_eV_per_atom": 3.72, "band_gap_eV": 0.0, "states_at_fermi_level_per_eV_per_atom": 0.17, "unenhanced_sommerfeld_coefficient_mJ_per_K2_per_mol_of_atoms": 0.41, "density_g_per_cm3": 6.39, "volume_Å3_per_atom": 18.14, "magnetic_order": "ferromagnetic", "kind_of_order_is_decided_in_this_method": true, "net_moment_μB_per_formula_unit": 5.0, "dimensions_of_bonding": 3, "is_polar": false, "nearest_neighbours_Å": {"Co–Se": 2.38, "Mn–Se": 2.6}, "neighbours": {"Co": "6 Se at 2.38 to 2.47 Å and 1 Mn at 2.84 Å [CoSe₆ octahedron, angles 82 to 99°]", "Mn": "6 Se (2 at 2.60 and 4 at 2.63 Å) and 2 Co at 2.84 Å [MnSe₆ octahedron, angles 87 to 93°]", "Se1": "3 Co (2 at 2.38 and 1 at 2.39 Å) and 1 Mn at 2.60 Å", "Se2": "3 Co (1 at 2.45 and 2 at 2.47 Å) and 2 Mn at 2.63 Å"}, "shortest_distances_of_other_pairs_Å": {"Co–Co": 3.5, "Mn–Mn": 3.61}, "lowest_mixture_of_other_formulas": [{"formula": "Co3Se4", "space_group": "Fd-3m", "share_of_atoms": 0.5, "formation_energy_eV_per_atom": -0.339, "structure_is_from": "the Materials Project"}, {"formula": "MnSe", "space_group": "F-43m", "share_of_atoms": 0.286, "formation_energy_eV_per_atom": -0.94, "structure_is_from": "the Materials Project"}, {"formula": "CoSe2", "space_group": "Pnnm", "share_of_atoms": 0.214, "formation_energy_eV_per_atom": -0.335, "structure_is_from": "the Materials Project"}], "energy_above_that_mixture_meV_per_atom": 46}, "notes_on_the_results": {"notes": ["Through its 6 Se, Co shares a face with 1 Mn, edges with 6 Co, and corners with 6 Mn. Through its 6 Se, Mn shares faces with 2 Co, edges with 2 Mn, and corners with 12 Co.", "The formation energy is relative to ferromagnetic fcc Co (lower in r²SCAN than its usual form), antiferromagnetic δ-Mn (lower in r²SCAN than its usual form) and trigonal Se.", "The MnSe in the mixture lies 40 meV per atom below its usual form, which is in space group Fm-3m (COD 1541251).", "The relaxed crystal is itself among the listed phases, one built by analogy with a form of NiCo₂Se₄.", "It has no gap, as the valence and conduction bands overlap, by at least 0.65 eV."]}, "run_times": {"relaxation_and_ground_state": ["The learned potential PET-OMat, first guess at the structure, which DFT may not use (7 atoms): 12 s on 4 vCPUs (AMD EPYC).", "r²SCAN single point, 10 runs (7 atoms, spin-polarised): from 10 s (96 k-points) to 30 s (240 k-points, light settings) on 4 vCPUs (AMD EPYC), summing to 3.4 min.", "r²SCAN single point, 21 runs (spin-polarised): from 11 s (7 atoms, 360 k-points, light settings) to 50 s (14 atoms, 384 k-points) on 16 vCPUs (AMD EPYC), summing to 6.7 min.", "r²SCAN relaxation, 5 runs (spin-polarised): from 20 s (7 atoms, 324 k-points, 7 steps) to 61 s (14 atoms, 180 k-points, 6 steps) on 16 vCPUs (AMD EPYC), summing to 2.8 min.", "r²SCAN single point with band energies, 5 runs (7 atoms, 768 k-points, spin-polarised): from 14 s (bands at 30 k-points) to 26 s (bands at 465 k-points) on 16 vCPUs (AMD EPYC), summing to 99 s.", "Together these used 3.2 vCPU-hours."]}}